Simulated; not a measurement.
{"series": "W(OH)F4* + H* → WF4* + H2O*, on the clean faces of conductors", "what_changes": "the face", "about": "These values are gathered from the members' own records, and the series may have further members that aren't given here. A pair of members is compared in the methods that have both. The methods disagree on it if two put it in opposite orders, each by more than any stated margin, and it's otherwise too close to tell if one is within that margin. Signs are counted likewise. A percentage is null where the mean size is within the margin. Agreement between methods doesn't show that they're right.", "quantities": [{"quantity": "the reaction's energy, in eV", "methods_and_checks": ["Plane-wave PAW DFT. rev-vdW-DF2 made the structures and vibrations, from starts that learned potentials proposed, and r²SCAN+rVV10, optB88-vdW and RPBE are single points on those structures. optB88-vdW is close kin to rev-vdW-DF2, so their agreement shows little, and RPBE has no dispersion, so it binds large fragments too weakly. A star marks what is adsorbed. Each fragment is alone in its cell on a clean face, where a film that grows is crowded and rough. Energies are electronic, with no zero-point energy unless they say so. Against 9 binding energies of H, O and small molecules on Ru, Rh and Ir, derived from measurements, the mean absolute error was 0.33 eV (29% of the mean size) in rev-vdW-DF2, 0.49 (43%) in r²SCAN+rVV10, 0.33 (29%) in optB88-vdW and 0.29 (25%) in RPBE. In rev-vdW-DF2, all of them were too strong. RPBE's error is mostly that of NH₃ and two alkanes, which it binds too weakly or not at all. In rev-vdW-DF2, 7 differences between them of over 0.2 eV (0.61 on average) were 25% off, and 100% had the right sign. So rev-vdW-DF2 missed our pass mark (0.2 eV and 25%, with differences under 50% off and 85% right in sign). Trends between faces are barely tested. No measured case had a halogen, a precursor or a large ligand, or was on Mo or a compound. In all 26 whole reactions that were checked against tabulated enthalpies (of metal halides, carbonyls and RuO₄), all four methods put the way from the gaseous precursor to the film too far uphill, by a mean 1.6 to 1.9 eV a molecule (47% to 57% of the mean size). Their spread doesn't show this error, and how it's shared among the steps is unknown."], "members": [{"member": "W(110)", "rev-vdW-DF2": 0.82, "r²SCAN+rVV10": 0.95, "optB88-vdW": 0.82, "RPBE": 0.61}, {"member": "tetragonal WSi₂(112)", "rev-vdW-DF2": 1.32, "r²SCAN+rVV10": 1.53, "optB88-vdW": 1.39, "RPBE": 1.01}], "agreement": {"margin": 0.05, "all methods but RPBE": {"on_each_member's_sign": {"agree": 2, "disagree": 0}, "on_each_pair's_order": {"agree": 1, "disagree": 0}}, "all methods": {"on_each_member's_sign": {"agree": 2, "disagree": 0}, "on_each_pair's_order": {"agree": 1, "disagree": 0}}, "r²SCAN+rVV10 against rev-vdW-DF2": {"on_each_member's_sign": {"agree": 2, "disagree": 0}, "on_each_pair's_order": {"agree": 1, "disagree": 0}, "mean_difference": 0.17, "mean_absolute_difference_as_percent_of_the_mean_size": 15.9, "mean_absolute_difference_in_changes_between_members_as_percent_of_their_mean_size": 16.0}, "optB88-vdW against rev-vdW-DF2": {"on_each_member's_sign": {"agree": 2, "disagree": 0}, "on_each_pair's_order": {"agree": 1, "disagree": 0}, "mean_difference": 0.035, "mean_absolute_difference_as_percent_of_the_mean_size": 3.3, "mean_absolute_difference_in_changes_between_members_as_percent_of_their_mean_size": 14.0}, "RPBE against rev-vdW-DF2": {"on_each_member's_sign": {"agree": 2, "disagree": 0}, "on_each_pair's_order": {"agree": 1, "disagree": 0}, "mean_difference": -0.26, "mean_absolute_difference_as_percent_of_the_mean_size": 24.3, "mean_absolute_difference_in_changes_between_members_as_percent_of_their_mean_size": 20.0}}}, {"quantity": "the barrier, as the rise from the reactants to the highest of them, the top and the products, in eV", "methods_and_checks": ["Plane-wave PAW DFT. rev-vdW-DF2 made the structures and vibrations, from starts that learned potentials proposed, and r²SCAN+rVV10, optB88-vdW and RPBE are single points on those structures. optB88-vdW is close kin to rev-vdW-DF2, so their agreement shows little, and RPBE has no dispersion, so it binds large fragments too weakly. A star marks what is adsorbed. Each fragment is alone in its cell on a clean face, where a film that grows is crowded and rough. Energies are electronic, with no zero-point energy unless they say so. Against 15 barriers of small molecules on Ru, Rh, Ir and NiAl, derived from measurements (three are those of functionals that match molecular beams, one of them RPBE), the mean absolute error was 0.41 eV (46% of the mean size) in rev-vdW-DF2, 0.50 (55%) in r²SCAN+rVV10, 0.35 (39%) in optB88-vdW and 0.16 (18%) in RPBE. On average rev-vdW-DF2 put the 7 from the gas 0.56 eV (77%) too low, the 5 splittings on the surface 0.29 eV (31%) too low and the 3 recombinations 0.28 eV (22%) too high. In rev-vdW-DF2, 29 differences between them of over 0.2 eV (0.87 on average) were 58% off, and 86% had the right sign. So rev-vdW-DF2 missed our pass mark (0.2 eV and 25%, with differences under 50% off and 85% right in sign). RPBE met it. Trends between faces are barely tested. No measured case had a halogen, a precursor or a large ligand, or was on Mo or a silicide. In all 26 whole reactions that were checked against tabulated enthalpies (of metal halides, carbonyls and RuO₄), all four methods put the way from the gaseous precursor to the film too far uphill, by a mean 1.6 to 1.9 eV a molecule (47% to 57% of the mean size). Their spread doesn't show this error, and how it's shared among the steps is unknown."], "members": [{"member": "W(110)", "rev-vdW-DF2": 1.81, "r²SCAN+rVV10": 1.96, "optB88-vdW": 1.85, "RPBE": 1.8}, {"member": "tetragonal WSi₂(112)", "note": "On the lowest proposed path DFT couldn't converge this step's saddle, so the barrier is only an estimate, which may be too high or too low.", "rev-vdW-DF2": 2.35, "r²SCAN+rVV10": 2.64, "optB88-vdW": 2.38, "RPBE": 1.92}], "agreement": {"margin": 0.05, "all methods but RPBE": {"on_each_member's_sign": {"agree": 2, "disagree": 0}, "on_each_pair's_order": {"agree": 1, "disagree": 0}}, "all methods": {"on_each_member's_sign": {"agree": 2, "disagree": 0}, "on_each_pair's_order": {"agree": 1, "disagree": 0}}, "r²SCAN+rVV10 against rev-vdW-DF2": {"on_each_member's_sign": {"agree": 2, "disagree": 0}, "on_each_pair's_order": {"agree": 1, "disagree": 0}, "mean_difference": 0.22, "mean_absolute_difference_as_percent_of_the_mean_size": 10.6, "mean_absolute_difference_in_changes_between_members_as_percent_of_their_mean_size": 25.9}, "optB88-vdW against rev-vdW-DF2": {"on_each_member's_sign": {"agree": 2, "disagree": 0}, "on_each_pair's_order": {"agree": 1, "disagree": 0}, "mean_difference": 0.035, "mean_absolute_difference_as_percent_of_the_mean_size": 1.7, "mean_absolute_difference_in_changes_between_members_as_percent_of_their_mean_size": 1.9}, "RPBE against rev-vdW-DF2": {"on_each_member's_sign": {"agree": 2, "disagree": 0}, "on_each_pair's_order": {"agree": 1, "disagree": 0}, "mean_difference": -0.22, "mean_absolute_difference_as_percent_of_the_mean_size": 10.6, "mean_absolute_difference_in_changes_between_members_as_percent_of_their_mean_size": 77.8}}}]}